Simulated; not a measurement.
{"formula": "Sc4Ag2GaAl", "space_group": "R-3m", "property": "plasma frequency and Fermi velocity", "method": {"name": "r²SCAN", "program": "The DFT code and BoltzTraP2 26.3.1", "known_error": "In our tests on 28 metals, its plasma frequencies missed the measured ones by 13% in the median and were mostly too high, most of all in the magnets Fe and FeSn, at 1.7 and 2.6 times the measured."}, "notes": ["BoltzTraP2 interpolated the bands from 144 irreducible k-points. The sums over the Fermi surface are at 300 K, without spin–orbit coupling. The plasma frequency is Drude's, unscreened. All electrons are taken to have one mean free path λ, which isn't calculated. Correlations that make electrons heavier are left out."], "values": {"plasma_frequency_eV": 3.13, "rms_fermi_velocity_1e5_m_per_s": 3.65, "resistivity_times_mean_free_path_1e-16_ohm_m2": 19.1}, "structure": {"cell": {"a": 4.807, "c": 23.588}, "sites": [["Sc", "6c", 0, 0, 0.1222], ["Sc", "6c", 0, 0, 0.3729], ["Ag", "6c", 0, 0, 0.2438], ["Ga", "3a", 0, 0, 0], ["Al", "3b", 0, 0, 0.5]], "relaxed_in": "r²SCAN", "starting_structure": "a calculated one from the Alexandria database"}, "ground_state": {"method": "r²SCAN", "program": "dft", "energy_above_hull_meV_per_atom": 5, "magnetic_order": "none"}, "notes_on_the_results": {"notes": ["On their own k-mesh, these sums have 0.55 states per eV and atom at the Fermi level.", "The resistivity times λ is 19.1 × 10⁻¹⁶ Ω m² in the ab plane and 19.0 along c, with a harmonic mean of 19.1."]}, "run_times": {"this_property": ["r²SCAN single point with band energies, 2 runs (8 atoms, 256 k-points): 13 s (bands at 58 k-points) and 16 s (bands at 144 k-points) on 4 vCPUs (AMD EPYC).", "r²SCAN single point with band energies (8 atoms, 256 k-points, bands at 320 k-points): 10 s on 16 vCPUs (AMD EPYC).", "BoltzTraP2, band interpolation and Boltzmann transport, 2 runs (8 atoms, 7 bands): 7 s (58 irreducible k-points) and 7 s (144 irreducible k-points) on 4 vCPUs (AMD EPYC).", "Together these used 5.5 vCPU-minutes."]}}